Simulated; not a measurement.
{"series": "Cr on Zr's site in different crystals", "what_changes": "the host, in order of its band gap", "about": "These values are gathered from the members' own records, and the series may have further members that aren't given here. A pair of members is compared in the methods that have both. The methods disagree on it if two put it in opposite orders, each by more than any stated margin, and it's otherwise too close to tell if one is within that margin. Signs are counted likewise. A percentage is null where the mean size is within the margin. Agreement between methods doesn't show that they're right.", "quantities": [{"quantity": "the donor level, at which it stops being positive, in eV below the conduction-band bottom", "methods_and_checks": ["Each member is one guest atom in a supercell at one k-point, corrected for the cell's size, and usually by a larger cell in r²SCAN, which in narrow gaps has four. With VASP its structures were searched for in PBEsol and relaxed in r²SCAN, with rVV10 where that is named. The hybrids HSE06 and DD-RSH-CAM, in our DFT code, start mainly from those and from each other's, and r²SCAN's levels are set against HSE06's band edges, so the three aren't independent. Spin–orbit coupling is left out. Where an element has several sites, members may be on different ones. A value that isn't settled is left out, and the members' own records have further doubts. On 104 measured levels r²SCAN was 14% of the gap off on average, which passed our mark. It missed on 3d metals on a site and in Ge. On 105 measured levels HSE06 was 13% of the gap off on average, which passed our mark. It missed on 3d metals on a site, on interstitials and in Ge. On 98 measured levels DD-RSH-CAM was 16% of the gap off on average, which passed our mark. It missed on 3d metals on a site, on interstitials, in Ge, on single acceptors, on interstitial hydrogen and on 3d metals. The tests of the method as it's run here weren't blind: the calculation, and our rules for which values count, were refined after results on those cases had been seen, though nothing was fitted to them. In earlier blind tests against measurement, all three passed our mark on hydrogen and missed it on single donors, and r²SCAN passed it on 3d metals and missed it on single acceptors. A level in the gap is never negative, so the tally of signs says nothing here."], "members": [{"member": "Pb2ZrTiO6 (R3m)", "r²SCAN": 2.64, "HSE06": 3.02, "DD-RSH-CAM": 3.97}, {"member": "PbZrO3 (Pbam)", "note": "It isn't settled in DD-RSH-CAM. The host is probably unstable at 0 K.", "r²SCAN": 2.81, "HSE06": 3.23}, {"member": "ZrO2 (P2_1/c)", "r²SCAN": 3.88, "HSE06": 4.35}, {"member": "HfZrO4 (Cmmm)", "note": "It is (+2/−1) in DD-RSH-CAM.", "r²SCAN": 4.17, "HSE06": 4.69, "DD-RSH-CAM": 5.05}, {"member": "HfZrO4 (P-1)", "r²SCAN": 4.16, "HSE06": 4.65}, {"member": "ZrO2 (Pca2_1)", "r²SCAN": 3.98, "HSE06": 4.39, "DD-RSH-CAM": 4.87}, {"member": "HfZrO4 (P2_1)", "note": "It isn't settled in DD-RSH-CAM.", "r²SCAN": 4.27, "HSE06": 4.68}, {"member": "ZrO2 (P4_2/nmc)", "r²SCAN": 3.77, "HSE06": 4.16}, {"member": "ZrSiO4 (I4_1/amd)", "note": "It is (+1/−1) in DD-RSH-CAM.", "r²SCAN": 5.58, "HSE06": 5.87, "DD-RSH-CAM": 6.4}]}, {"quantity": "the acceptor level, at which it turns negative, in eV above the valence-band top", "methods_and_checks": ["Each member is one guest atom in a supercell at one k-point, corrected for the cell's size, and usually by a larger cell in r²SCAN, which in narrow gaps has four. With VASP its structures were searched for in PBEsol and relaxed in r²SCAN, with rVV10 where that is named. The hybrids HSE06 and DD-RSH-CAM, in our DFT code, start mainly from those and from each other's, and r²SCAN's levels are set against HSE06's band edges, so the three aren't independent. Spin–orbit coupling is left out. Where an element has several sites, members may be on different ones. A value that isn't settled is left out, and the members' own records have further doubts. On 104 measured levels r²SCAN was 14% of the gap off on average, which passed our mark. It missed on 3d metals on a site and in Ge. On 105 measured levels HSE06 was 13% of the gap off on average, which passed our mark. It missed on 3d metals on a site, on interstitials and in Ge. On 98 measured levels DD-RSH-CAM was 16% of the gap off on average, which passed our mark. It missed on 3d metals on a site, on interstitials, in Ge, on single acceptors, on interstitial hydrogen and on 3d metals. The tests of the method as it's run here weren't blind: the calculation, and our rules for which values count, were refined after results on those cases had been seen, though nothing was fitted to them. In earlier blind tests against measurement, all three passed our mark on hydrogen and missed it on single donors, and r²SCAN passed it on 3d metals and missed it on single acceptors. A level in the gap is never negative, so the tally of signs says nothing here."], "members": [{"member": "Pb2ZrTiO6 (R3m)", "r²SCAN": 1.36, "HSE06": 0.98, "DD-RSH-CAM": 0.56}, {"member": "PbZrO3 (Pbam)", "note": "It isn't settled in DD-RSH-CAM. The host is probably unstable at 0 K.", "r²SCAN": 1.22, "HSE06": 0.85}, {"member": "ZrO2 (P2_1/c)", "r²SCAN": 1.92, "HSE06": 1.52, "DD-RSH-CAM": 1.46}, {"member": "HfZrO4 (Cmmm)", "note": "It is (+2/−1) in DD-RSH-CAM.", "r²SCAN": 1.66, "HSE06": 1.24, "DD-RSH-CAM": 1.47}, {"member": "HfZrO4 (P-1)", "r²SCAN": 1.84, "HSE06": 1.5, "DD-RSH-CAM": 1.45}, {"member": "ZrO2 (Pca2_1)", "r²SCAN": 2.08, "HSE06": 1.67, "DD-RSH-CAM": 1.63}, {"member": "HfZrO4 (P2_1)", "note": "It isn't settled in DD-RSH-CAM.", "r²SCAN": 2.03, "HSE06": 1.65}, {"member": "ZrO2 (P4_2/nmc)", "r²SCAN": 2.67, "HSE06": 2.23, "DD-RSH-CAM": 2.17}, {"member": "ZrSiO4 (I4_1/amd)", "note": "It is (+1/−1) in DD-RSH-CAM.", "r²SCAN": 1.88, "HSE06": 1.3, "DD-RSH-CAM": 1.6}], "agreement": {"margin": 0.05, "all methods": {"on_each_member's_sign": {"agree": 9, "disagree": 0}, "on_each_pair's_order": {"agree": 29, "disagree": 2, "too_close_to_tell": 5}}, "HSE06 against r²SCAN": {"on_each_member's_sign": {"agree": 9, "disagree": 0}, "on_each_pair's_order": {"agree": 32, "disagree": 0, "too_close_to_tell": 4}, "mean_difference": -0.413, "mean_absolute_difference_as_percent_of_the_mean_size": 22.3, "mean_absolute_difference_in_changes_between_members_as_percent_of_their_mean_size": 14.6}, "DD-RSH-CAM against r²SCAN": {"on_each_member's_sign": {"agree": 7, "disagree": 0}, "on_each_pair's_order": {"agree": 15, "disagree": 0, "too_close_to_tell": 6}, "mean_difference": -0.439, "mean_absolute_difference_as_percent_of_the_mean_size": 22.9, "mean_absolute_difference_in_changes_between_members_as_percent_of_their_mean_size": 48.2}}}, {"quantity": "formation energy from the elements at 0 K, with the Fermi level in mid-gap, in eV", "methods_and_checks": ["The guest comes from its element at 0 K, and any atom that it replaces returns to its own, so no compound limits their chemical potentials. The Fermi level is in the middle of HSE06's gap, and each method has its own lowest charge there. The elements have r²SCAN's structures and magnetic orders in each method, but for weak moments and moves worth under 0.05 eV, and any change that r²SCAN found in a larger supercell is added in each. Unless it's noted otherwise, the r²SCAN and rev-vdW-DF2 values are VASP's, shifted by our DFT code's difference from it on single points in r²SCAN. The HSE06 value comes from the same code and supercells as its levels, with no dispersion forces. The rev-vdW-DF2 value comes from single points in VASP on r²SCAN's structures and spins, at each charge within 0.5 eV of the lowest in r²SCAN. HSE06's and rev-vdW-DF2's formation energies haven't been checked against measurements."], "members": [{"member": "PbZrO3 (Pbam)", "note": "HSE06's value rests on elemental Cr and Zr, and a hybrid is poorly suited to a magnetic metal. The host is probably unstable at 0 K.", "r²SCAN": 4.56, "HSE06": 4.43, "rev-vdW-DF2": 4.84}, {"member": "ZrO2 (P2_1/c)", "note": "HSE06's value rests on elemental Cr and Zr, and a hybrid is poorly suited to a magnetic metal.", "r²SCAN": 5.39, "HSE06": 5.23, "rev-vdW-DF2": 5.65}, {"member": "HfZrO4 (Cmmm)", "note": "HSE06's value rests on elemental Cr and Zr, and a hybrid is poorly suited to a magnetic metal.", "r²SCAN": 4.66, "HSE06": 4.53, "rev-vdW-DF2": 4.93}, {"member": "HfZrO4 (P-1)", "note": "HSE06's value rests on elemental Cr and Zr, and a hybrid is poorly suited to a magnetic metal.", "r²SCAN": 5.28, "HSE06": 5.12, "rev-vdW-DF2": 5.58}, {"member": "ZrO2 (Pca2_1)", "note": "HSE06's value rests on elemental Cr and Zr, and a hybrid is poorly suited to a magnetic metal.", "r²SCAN": 5.23, "HSE06": 5.05, "rev-vdW-DF2": 5.5}, {"member": "HfZrO4 (P2_1)", "r²SCAN": 5.13, "rev-vdW-DF2": 5.46}, {"member": "ZrO2 (P4_2/nmc)", "note": "The charge in mid-gap is −1 in r²SCAN, 0 in rev-vdW-DF2.", "r²SCAN": 5.59, "rev-vdW-DF2": 5.74}, {"member": "ZrSiO4 (I4_1/amd)", "note": "HSE06's value rests on elemental Cr and Zr, and a hybrid is poorly suited to a magnetic metal.", "r²SCAN": 6.25, "HSE06": 6.03, "rev-vdW-DF2": 6.56}], "agreement": {"margin": 0.1, "all methods": {"on_each_member's_sign": {"agree": 8, "disagree": 0}, "on_each_pair's_order": {"agree": 23, "disagree": 0, "too_close_to_tell": 5}}, "rev-vdW-DF2 against r²SCAN": {"on_each_member's_sign": {"agree": 8, "disagree": 0}, "on_each_pair's_order": {"agree": 23, "disagree": 0, "too_close_to_tell": 5}, "mean_difference": 0.271, "mean_absolute_difference_as_percent_of_the_mean_size": 5.2, "mean_absolute_difference_in_changes_between_members_as_percent_of_their_mean_size": 9.3}, "HSE06 against r²SCAN": {"on_each_member's_sign": {"agree": 6, "disagree": 0}, "on_each_pair's_order": {"agree": 13, "disagree": 0, "too_close_to_tell": 2}, "mean_difference": -0.163, "mean_absolute_difference_as_percent_of_the_mean_size": 3.1, "mean_absolute_difference_in_changes_between_members_as_percent_of_their_mean_size": 5.6}}}]}